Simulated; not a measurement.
{"formula": "LiBiMo2O8", "space_group": "I-4", "property": "electric field gradients and quadrupole couplings", "method": {"name": "r²SCAN", "program": "dft", "known_error": "In our tests on 74 crystals, 83 quadrupole couplings of various elements lay typically 10% from the measured ones, and within 25% four times in five, though small ones can be far off."}, "notes": ["The gradients are for atoms at rest. Vzz is the tensor's principal value of largest size. A coupling is the size of eQVzz/h, for the isotope's tabulated quadrupole moment Q (Stone, IAEA, INDC(NDS)-0833, 2021, and for Bi arXiv:2503.19488). A site's number counts its element's sites in the structure's order. The gradients are calculated with harder PAW data than usual, which can change the gradients at elements other than Bi by about a tenth.", "Spin–orbit coupling is left out, which can move the gradients at and beside Bi. In our tests it moved some heavy elements' by next to nothing, and Bi's in Bi₂Se₃ by over half.", "The remaining notes are on the crystal's structure and ground state.", "With spin–orbit coupling a gap in r²SCAN is usually too narrow, so it needn't be nearer the real one than the gap without."], "structure": {"cell": {"a": 5.212, "c": 11.271}, "sites": [["Li", "2a", 0, 0, 0], ["Bi", "2c", 0, 0.5, 0.25], ["Mo", "2b", 0, 0, 0.5], ["Mo", "2d", 0, 0.5, 0.75], ["O", "8g", 0.1519, 0.2554, 0.835], ["O", "8g", 0.1543, 0.7603, 0.4134]], "relaxed_in": "r²SCAN", "starting_structure": "a calculated one from the Open Quantum Materials Database"}, "values": {"sites": {"Li": {"Vzz_1e21_V_per_m2": -0.029, "asymmetry": 0.0, "isotope": "7Li", "quadrupole_coupling_size_MHz": 0.028, "highest_NQR_line_MHz": 0.014}, "Bi": {"Vzz_1e21_V_per_m2": -1.95, "asymmetry": 0.0, "Vzz_axis": "along c", "isotope": "209Bi", "quadrupole_coupling_size_MHz": 19.9, "highest_NQR_line_MHz": 3.31}, "Mo1": {"Vzz_1e21_V_per_m2": 4.07, "asymmetry": 0.0, "isotope": "95Mo", "quadrupole_coupling_size_MHz": 2.16, "highest_NQR_line_MHz": 0.649}, "Mo2": {"Vzz_1e21_V_per_m2": 8.66, "asymmetry": 0.0, "isotope": "95Mo", "quadrupole_coupling_size_MHz": 4.6, "highest_NQR_line_MHz": 1.38}, "O1": {"Vzz_1e21_V_per_m2": 3.17, "asymmetry": 0.72, "isotope": "17O", "quadrupole_coupling_size_MHz": 1.96, "highest_NQR_line_MHz": 0.543}, "O2": {"Vzz_1e21_V_per_m2": 3.45, "asymmetry": 0.47, "isotope": "17O", "quadrupole_coupling_size_MHz": 2.13, "highest_NQR_line_MHz": 0.615}}}, "ground_state": {"method": "r²SCAN", "program": "dft", "energy_above_hull_meV_per_atom": 9, "magnetic_order": "none"}, "notes_on_the_results": {"notes": ["By Löwdin's projections, Bi's p orbital along the axis of Vzz holds 0.48 electrons, and the two across it 0.48 each on average. These counts move charge from anions to cations, so they compare only between sites with like neighbours, and to about 0.03 electron. In our tests an imbalance of under 0.2 electron followed the gradient poorly.", "The remaining notes are on the crystal's structure and ground state.", "Without spin–orbit coupling, a wide gap in r²SCAN of an oxide of Bi is typically within about 10% of the measured edge of absorption."]}, "run_times": {"this_property": ["r²SCAN single point with electric field gradients (12 atoms, 245 k-points, 800 eV cutoff): 48 s on 4 vCPUs (Intel Xeon).", "r²SCAN single point (12 atoms, 245 k-points): 25 s on 4 vCPUs (Intel Xeon).", "Together these used 4.9 vCPU-minutes."]}}